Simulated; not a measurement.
{"formula": "KLiSnSe2", "space_group": "C2/m", "property": "relaxed structure and formation energy", "method": {"name": "r²SCAN+rVV10", "program": "dft", "known_error": "On layered crystals in our tests, it missed measured formation enthalpies by 0.08 eV per atom and volumes by 1.9% on average. Its competing phases and elements may have used any of our builds. Put on one zero, their energies agreed within 0.13 meV per atom in nine of ten, but about one magnetic run in fifty ended in another state."}, "notes": ["A learned potential took the relaxation's first steps, and DFT finished it. No distortion of lower symmetry was looked for, except any that an order of spins or orbitals brings, so the crystal may be unstable against one.", "The values with spin–orbit coupling rest on a further run, with no atom moved. All the others leave it out.", "The hull is built from a list of measured and predicted phases of these elements, in the same method. Most of those were relaxed by a learned potential and then loosely by DFT, which in a few left the potential's cell as it was.", "A label such as Se1 counts that element's sites, in the structure's order.", "The formation energy is relative to bcc K, bcc Li, grey Sn and trigonal Se.", "Our list of phases has no other structure of this formula, so none was compared.", "The gap in r²SCAN+rVV10 is typically 20 to 30% too narrow, by our tests."], "caution": "Some of these results are doubtful; see the notes after them.", "values": {"formation_energy_eV_per_atom": -1.025, "energy_above_hull_meV_per_atom": 48, "cohesive_energy_eV_per_atom": 3.31, "band_gap_eV": 1.26, "gap_is_direct": false, "least_direct_gap_eV": 1.56, "density_g_per_cm3": 3.79, "volume_Å3_per_atom": 28.29, "magnetic_order": "none", "formation_energy_with_spin_orbit_eV_per_atom": -1.022, "band_gap_with_spin_orbit_eV": 1.24, "least_direct_gap_with_spin_orbit_eV": 1.51, "dimensions_of_bonding": 2, "is_polar": false, "nearest_neighbours_Å": {"Li–Se": 2.49, "Sn–Se": 2.65, "K–Se": 3.27}, "neighbours": {"K": "5 Se (2 at 3.27, 1 at 3.31 and 2 at 3.53 Å)", "Li": "4 Se (2 at 2.49, 1 at 2.54 and 1 at 2.57 Å) [LiSe₄ tetrahedron]", "Sn": "3 Se (1 at 2.65 and 2 at 2.74 Å), 2 Li at 3.29 Å and 1 Sn at 3.43 Å", "Se1": "1 Li at 2.57 Å, 2 Sn at 2.74 Å and 3 K (1 at 3.31 and 2 at 3.53 Å)", "Se2": "3 Li (2 at 2.49 and 1 at 2.54 Å), 1 Sn at 2.65 Å and 2 K at 3.27 Å"}, "shortest_distances_of_other_pairs_Å": {"Li–Li": 2.84, "K–Li": 3.56, "K–Sn": 3.93}, "lowest_mixture_of_other_formulas": [{"formula": "K4Sn2Se5", "space_group": "P-1", "share_of_atoms": 0.55, "formation_energy_eV_per_atom": -1.09, "structure_is_by_analogy": true}, {"formula": "Li2Se", "space_group": "Fm-3m", "share_of_atoms": 0.3, "formation_energy_eV_per_atom": -1.42, "structure_is_from": "the Materials Project"}, {"formula": "SnSe", "space_group": "Pnma", "share_of_atoms": 0.1, "formation_energy_eV_per_atom": -0.478, "structure_is_from": "the Materials Project"}, {"formula": "Sn", "share_of_atoms": 0.05}], "energy_above_that_mixture_meV_per_atom": 48}, "structure": {"cell": {"a": 15.372, "b": 4.121, "c": 9.262, "beta": 105.33}, "sites": [["K", "4i", 0.1438, 0, 0.2571], ["Li", "4i", 0.2005, 0, 0.9087], ["Sn", "4i", 0.4386, 0, 0.3165], ["Se", "4i", 0.1639, 0, 0.6219], ["Se", "4i", 0.37, 0, 1.0218]], "relaxed_in": "r²SCAN+rVV10", "before_relaxation": {"source": "a calculated one from the Alexandria database", "space_group": "C2/m", "cell": {"a": 15.857, "b": 4.252, "c": 9.258, "beta": 95.44}, "sites": [["K", "4i", 0.1658, 0, 0.2974], ["Li", "4i", 0.1991, 0, 0.9255], ["Sn", "4i", 0.4386, 0, 0.249], ["Se", "4i", 0.1566, 0, 0.6511], ["Se", "4i", 0.3627, 0, 0.9785]]}}, "notes_on_the_results": {"notes": ["The crystal's relaxation moved far from the starting structure.", "Through its 4 Se, Li shares edges with 2 Li and 2 Sn, and corners with 2 Li (Li–Se–Li 112°) and 1 Sn. Through its 3 Se, Sn shares edges with 2 Li, and corners with 1 Li and 2 Sn (Sn–Se–Sn 97°). That count leaves out K.", "The strongest bonds, judged by their lengths, form layers, and the shortest contact between those is Sn–Sn at 3.43 Å.", "No moments survive from a start with parallel spins.", "The band gap is indirect, from a point near k = (0, 0.13, 0) to the zone-boundary point k = (1, 0, 0). The least direct gap lies at the zone-boundary point k = (1, 0, 0). Here k is in the reciprocal axes of the conventional cell."]}, "run_times": {"relaxation_and_ground_state": ["The learned potential PET-MAD, first guess at the structure, which DFT may not use (10 atoms): 10 s on 4 vCPUs (AMD EPYC).", "r²SCAN+rVV10 single point, 2 runs (10 atoms): 10 s (25 k-points) and 15 s (36 k-points, spin-polarised) on 4 vCPUs (Intel Xeon).", "r²SCAN+rVV10 relaxation, 3 runs (10 atoms): from 7 s (36 k-points, 2 steps) to 15 s (36 k-points, 13 steps) on 16 vCPUs (Intel Xeon), summing to 31 s.", "r²SCAN+rVV10 single point with band energies (10 atoms, 36 k-points, bands at 86 k-points): 7 s on 16 vCPUs (Intel Xeon).", "r²SCAN+rVV10 single point with band energies, 2 runs (10 atoms, 36 k-points): 12 s (bands at 19 k-points) and 12 s (bands at 15 k-points) on 4 vCPUs (Intel Xeon).", "r²SCAN+rVV10+SOC single point with band energies (10 atoms, 25 k-points, bands at 13 k-points): 19 s on 16 vCPUs (Intel Xeon).", "Together these used 19 vCPU-minutes."]}}